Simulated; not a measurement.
{"formula": "Y3Mg2VS8", "space_group": "R-3m", "property": "relaxed structure and formation energy", "method": {"name": "r²SCAN", "program": "dft", "known_error": "On compounds other than oxides and halides in our tests, it missed measured formation enthalpies by 0.06 eV per atom and volumes by 1.6% on average. Its competing phases and elements may have used any of our builds. Put on one zero, their energies agreed within 0.13 meV per atom in nine of ten, but about one magnetic run in fifty ended in another state."}, "notes": ["A learned potential took the relaxation's first steps, and DFT finished it. No distortion of lower symmetry was looked for, except any that an order of spins or orbitals brings, so the crystal may be unstable against one.", "The hull is built from a list of measured and predicted phases of these elements, in the same method. Most of those were relaxed by a learned potential and then loosely by DFT, which in a few left the potential's cell as it was.", "In our tests the cohesive energies of 22 transition metals missed by 0.4 eV per atom on average, and a compound carries its elements' errors in proportion.", "A label such as S1 counts that element's sites, in the structure's order.", "Our list of phases has no other structure of this formula, so none was compared.", "The relaxed crystal is itself among the listed phases, one from the Materials Project.", "Its gap is called direct or indirect in the zone of the magnetic cell, which is twice as large as the crystal's primitive cell and folds its bands.", "r²SCAN can choose the wrong magnetic order, or give one to a crystal that really has none."], "caution": "Some of these results are doubtful; see the notes after them.", "values": {"formation_energy_eV_per_atom": -1.932, "energy_above_hull_meV_per_atom": 58, "cohesive_energy_eV_per_atom": 5.08, "band_gap_eV": 0.7, "gap_is_direct": false, "least_direct_gap_eV": 0.77, "density_g_per_cm3": 3.17, "volume_Å3_per_atom": 23.31, "magnetic_order": "antiferromagnetic", "kind_of_order_is_decided_in_this_method": true, "net_moment_μB_per_formula_unit": 0.0, "dimensions_of_bonding": 3, "is_polar": false, "nearest_neighbours_Å": {"Mg–S": 2.42, "V–S": 2.53, "Y–S": 2.69}, "neighbours": {"Y": "6 S (2 at 2.69 and 4 at 2.73 Å) [YS₆ octahedron, angles 82 to 98°]", "Mg": "4 S (1 at 2.42 and 3 at 2.51 Å) [MgS₄ tetrahedron, angles 106 to 113°]", "V": "6 S at 2.53 Å [VS₆ octahedron]", "S1": "1 Mg at 2.42 Å and 3 Y at 2.69 Å", "S2": "1 Mg at 2.51 Å, 1 V at 2.53 Å and 2 Y at 2.73 Å"}, "shortest_distances_of_other_pairs_Å": {"Y–V": 3.84, "Y–Y": 3.89}, "lowest_mixture_of_other_formulas": [{"formula": "Y2S3", "space_group": "Ia-3", "share_of_atoms": 0.536, "formation_energy_eV_per_atom": -2.408, "structure_is_by_analogy": true}, {"formula": "MgS", "space_group": "Fm-3m", "share_of_atoms": 0.286, "formation_energy_eV_per_atom": -1.677, "structure_is_from": "the Materials Project"}, {"formula": "V5S8", "space_group": "C2/m", "share_of_atoms": 0.116, "formation_energy_eV_per_atom": -1.2, "structure_is_from": "the Materials Project"}, {"formula": "V3S4", "space_group": "C2/m", "share_of_atoms": 0.062, "formation_energy_eV_per_atom": -1.304, "structure_is_from": "the Materials Project"}], "energy_above_that_mixture_meV_per_atom": 58}, "structure": {"cell": {"a": 7.77, "c": 18.723}, "sites": [["Y", "9d", 0.5, 0, 0.5], ["Mg", "6c", 0, 0, 0.3749], ["V", "3a", 0, 0, 0], ["S", "6c", 0, 0, 0.2457], ["S", "18h", 0.1541, 0.8459, 0.0778]], "relaxed_in": "r²SCAN", "before_relaxation": {"source": "a calculated one from the Materials Project", "space_group": "R-3m", "cell": {"a": 7.799, "c": 18.728}, "sites": [["Y", "9d", 0.5, 0, 0.5], ["Mg", "6c", 0, 0, 0.3754], ["V", "3a", 0, 0, 0], ["S", "6c", 0, 0, 0.2459], ["S", "18h", 0.1536, 0.8464, 0.0767]]}}, "notes_on_the_results": {"notes": ["Through its 6 S, Y shares edges with 4 Y and 2 V, and corners with 6 Mg. Through its 4 S, Mg shares corners with 9 Y and 3 V. Through its 6 S, V shares edges with 6 Y, and corners with 6 Mg.", "The formation energy is relative to hcp Y (ferromagnetic in r²SCAN, unlike the real metal; the moments lower that metal by about 40 meV per Y atom), hcp Mg, bcc V and orthorhombic S₈.", "The Y₂S₃ in the mixture lies 9 meV per atom below a measured form, which is in space group P2_1/m (COD 4030479).", "In its magnetic order, a distortion strains the crystal by up to 0.3% and shifts atoms by up to 0.02 Å, which is averaged out in the structure that is given. Before that averaging, V has 6 S (4 at 2.52 and 2 at 2.56 Å).", "Without a U, the gap in r²SCAN of a compound with moments on an open d shell can be several times too narrow."]}, "run_times": {"relaxation_and_ground_state": ["The learned potential PET-OMat, first guess at the structure, which DFT may not use (14 atoms): 6 s on 4 vCPUs (Intel Xeon).", "r²SCAN single point, 3 runs (14 atoms, spin-polarised): from 19 s (3×3×3 k-mesh) to 23 s (5×5×5 k-mesh, light settings) on 4 vCPUs (AMD EPYC), summing to 61 s.", "r²SCAN single point, 4 runs (spin-polarised): from 14 s (14 atoms, 196 k-points, light settings) to 29 s (14 atoms, 7×7×7 k-mesh) on 16 vCPUs (AMD EPYC), summing to 84 s.", "r²SCAN relaxation (14 atoms, 5×5×5 k-mesh, spin-polarised, 6 steps): 67 s on 16 vCPUs (AMD EPYC).", "r²SCAN single point (14 atoms, 5×5×5 k-mesh, light settings): 7 s on 4 vCPUs (AMD EPYC).", "r²SCAN single point, 7 runs (spin-polarised): from 8 s (14 atoms, 4×4×4 k-mesh, light settings) to 68 s (28 atoms, 108 k-points, light settings) on 16 vCPUs, summing to 3.5 min.", "r²SCAN relaxation, 3 runs (spin-polarised): from 30 s (14 atoms, 72 k-points, 6 steps) to 36 s (28 atoms, 36 k-points, 4 steps) on 16 vCPUs (AMD EPYC), summing to 97 s.", "r²SCAN single point, 2 runs (28 atoms, spin-polarised): 26 s (108 k-points, light settings) and 30 s (64 k-points) on 16 vCPUs (AMD EPYC).", "r²SCAN single point with band energies, 2 runs (28 atoms, 64 k-points, spin-polarised): 44 s (bands at 25 k-points) and 86 s (bands at 96 k-points) on 16 vCPUs (AMD EPYC).", "Together these used 2.9 vCPU-hours."]}}